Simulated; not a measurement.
{"formula": "CuBeGaSe3", "space_group": "Cm", "property": "point defect", "of": {"defect": "Li on Be's site"}, "method": {"name": "HSE06 supercell at one k-point, with the atoms held where r²SCAN left them after a search in PBEsol, and corrected for its size", "program": "VASP 6.6.1, with our DFT code for the band gap and the permittivities, and pydefect 0.10.1 for the correction"}, "notes": ["Charges from +1 to −1 were calculated, in a supercell of 54 atoms whose images lie 11.5 Å apart. There, at one mean-value k-point, away from Γ, VASP relaxed eight defect structures with PBEsol, and then, with r²SCAN, the best at each charge that the defect held. A relaxation stops, often at its first step in the second functional, once it is predicted to gain under 4 meV more in the first or 8 meV in the second, and that gain is counted. One that runs out of steps may have up to 50 meV left. The size correction (after Kumagai and Oba) uses a static permittivity of 9.7 to 10.3 by axis.", "Only the nearest neighbours are listed, so longer bonds may be left out.", "The remaining notes are on the crystal's structure and ground state.", "r²SCAN puts Cu's and Ag's filled d levels too high, so such a compound's gap is typically 0.6 to 1.1 eV too narrow, and can close."], "caution": "Some of these results are doubtful; see the notes after them.", "structure": {"cell": {"a": 12.736, "b": 3.841, "c": 5.482, "beta": 115.42}, "sites": [["Cu", "2a", 0, 0, 0], ["Be", "2a", 0.3395, 0, 0.3417], ["Ga", "2a", 0.6694, 0, 0.6829], ["Se", "2a", 0.1771, 0, 0.4139], ["Se", "2a", 0.4933, 0, 0.7338], ["Se", "2a", 0.8373, 0, 0.1153]], "relaxed_in": "r²SCAN", "starting_structure": "a calculated one, made by putting other elements into a structure from the Materials Project or the Crystallography Open Database and relaxing it with the learned potential PET-OMat"}, "values": {"host_band_gap_eV": 1.79, "stable_charges": [0, -1], "transition_levels": [{"charges": "0/-1", "above_valence_band_eV": null, "below_conduction_band_eV": null}]}, "ground_state": {"method": "r²SCAN", "program": "our DFT code", "energy_above_hull_meV_per_atom": 27, "magnetic_order": "none"}, "notes_on_the_results": {"notes": ["VASP then ran HSE06 on two of the defect's structures and on the perfect cell, with the atoms held. Those are the states that were stable in r²SCAN or might become so, and the hybrid hasn't tested any other charge. The valence-band top is the perfect cell's highest level, moved by r²SCAN's step from its k-point to the true top, and the gap of 1.8 eV is HSE06's by our DFT code.", "A carrier is widely spread in the hybrid. In so small a cell its exchange with itself and the size correction then make its level too deep, so that isn't settled. In our tests such acceptors came out 0.15 to 0.35 eV deeper than measured.", "As the Fermi level rises through the gap, the defect's charge goes from 0 to −1. (0/−1) isn't settled, and came out 0.15 eV above the valence-band top and 1.64 eV below the conduction-band bottom. No positive state was found to be stable in the gap.", "Counting from the valence-band top, the study from r²SCAN's energies, in the same gap, has (0/−1) not settled.", "At a charge of −1, it has 4 Se at 2.36 to 2.41 Å, where Be had 4 Se at 2.20 to 2.28 Å. At a charge of 0, with one unpaired electron and 70% of the atoms' spin on three Cu and three Se, it has 4 Se at 2.37 to 2.42 Å, where Be had 4 Se at 2.20 to 2.28 Å.", "At a charge of 0 a carrier has a wide orbital, which in so small a cell gains up to 0.12 eV too much by exchange with itself, so it may be bound that much less."], "on_the_method": {"known_error": "Only two deep acceptors' levels were checked, which were 0.06 and 0.13 eV deeper than measured."}}, "run_times": {"this_property": ["Our DFT code, r²SCAN single point (6 atoms, 72 k-points): 5 s on 4 vCPUs (AMD EPYC 9R45).", "Our DFT code, HSE06 single point with band energies (6 atoms, 135 k-points, bands at 4 k-points): 91 s on 16 vCPUs (AMD EPYC).", "Our DFT code, r²SCAN single point with band energies (6 atoms, 144 k-points, bands at 4 k-points): 9 s on 4 vCPUs (AMD EPYC).", "Our DFT code, r²SCAN DFPT Γ-point phonons, permittivity and Born charges with their ground state (6 atoms, 192 k-points, 1,296-point k-mesh for the density and further k-points of its own for the field's response): 2.0 min on 16 vCPUs (AMD EPYC).", "pydefect, finite-size charge corrections, 12 runs: 2 to 3 s each on 4 vCPUs, summing to 26 s.", "Its runs, timed or not, include those on the perfect crystal, and the semilocal search for the defect's structures."]}}